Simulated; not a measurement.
{"formula": "WFe5", "space_group": "F-43m", "property": "relaxed structure and formation energy", "method": {"name": "r²SCAN", "program": "dft", "known_error": "On magnetic metals in our tests, it missed measured formation enthalpies by 0.08 eV per atom and volumes by 2% on average. Its competing phases and elements may have used any of our builds. Put on one zero, their energies agreed within 0.13 meV per atom in nine of ten, but about one magnetic run in fifty ended in another state."}, "notes": ["A learned potential took the relaxation's first steps, and DFT finished it. No distortion of lower symmetry was looked for, except any that an order of spins or orbitals brings, so the crystal may be unstable against one.", "The values with spin–orbit coupling rest on a further run, with no atom moved and the spins started along c. All the others leave it out.", "The hull is built from a list of measured and predicted phases of these elements, in the same method. Most of those were relaxed by a learned potential and then loosely by DFT, which in a few left the potential's cell as it was.", "In our tests the cohesive energies of 22 transition metals missed by 0.4 eV per atom on average, and a compound carries its elements' errors in proportion.", "The states at the Fermi level are averaged over about 0.1 eV.", "A label such as Fe1 counts that element's sites, in the structure's order.", "The formation energy is relative to bcc W and ferromagnetic bcc Fe.", "r²SCAN puts the magnetic metals Cr, Fe and Co too low in energy beside many of their compounds, so one that has been made can seem unstable, most of all where that element is among its competing phases. In our tests, the formation energies of CoSb, Co₂P, Zr₂Co, HfCo₂, FeGe, FeSi and Cr₃Si lay about 0.1 to 0.2 eV per atom above measured ones, but those of Pt's alloys with Cr or Fe (CrPt₃, FePt, FePt₃ and Fe₃Pt) lay about as far below.", "The magnetic orders were compared without spin–orbit coupling, which is strong on W, and can change which is lowest.", "r²SCAN can give a metal moments that are too large, or that the real one lacks, and can choose the wrong order."], "values": {"formation_energy_eV_per_atom": 0.171, "energy_above_hull_meV_per_atom": 171, "cohesive_energy_eV_per_atom": 5.04, "band_gap_eV": 0.0, "states_at_fermi_level_per_eV_per_atom": 0.94, "unenhanced_sommerfeld_coefficient_mJ_per_K2_per_mol_of_atoms": 2.21, "density_g_per_cm3": 10.34, "volume_Å3_per_atom": 12.39, "magnetic_order": "ferrimagnetic", "kind_of_order_is_decided_in_this_method": true, "net_moment_μB_per_formula_unit": 11.51, "formation_energy_with_spin_orbit_eV_per_atom": 0.175, "band_gap_with_spin_orbit_eV": 0.0, "states_at_fermi_level_with_spin_orbit_per_eV_per_atom": 0.97, "dimensions_of_bonding": 3, "is_polar": false, "nearest_neighbours_Å": {"Fe–Fe": 2.36, "W–Fe": 2.77}, "neighbours": {"W": "16 Fe (12 at 2.77 and 4 at 2.89 Å)", "Fe1": "12 Fe at 2.77 Å and 4 W at 2.89 Å", "Fe2": "9 Fe (6 at 2.36 and 3 at 2.77 Å) and 3 W at 2.77 Å [icosahedron]"}, "lowest_mixture_of_other_formulas": [{"formula": "Fe", "share_of_atoms": 0.833}, {"formula": "W", "share_of_atoms": 0.167}], "energy_above_that_mixture_meV_per_atom": 171}, "structure": {"cell": {"a": 6.675}, "sites": [["W", "4a", 0, 0, 0], ["Fe", "4c", 0.25, 0.25, 0.25], ["Fe", "16e", 0.6249, 0.6249, 0.6249]], "relaxed_in": "r²SCAN", "before_relaxation": {"source": "a calculated one from the Alexandria database", "space_group": "F-43m", "cell": {"a": 6.586}, "sites": [["W", "4a", 0, 0, 0], ["Fe", "4c", 0.25, 0.25, 0.25], ["Fe", "16e", 0.6243, 0.6243, 0.6243]]}}, "notes_on_the_results": {"notes": ["Another structure of this formula, one from Alexandria in space group P4/mmm, lies 98 meV per atom below the crystal. That structure has a formation energy of 0.072 eV per atom and 12.3 Å³ per atom, and is listed with 6 atoms in its primitive cell. On its own mesh of k-points, that structure's gap is zero in r²SCAN."]}, "run_times": {"relaxation_and_ground_state": ["The learned potential PET-OMat, first guess at the structure, which DFT may not use (6 atoms): 9 s on 4 vCPUs (AMD EPYC).", "r²SCAN single point, 2 runs (6 atoms, spin-polarised): 19 s (5×5×5 k-mesh) and 20 s (9×9×9 k-mesh, light settings) on 4 vCPUs.", "r²SCAN relaxation (6 atoms, 8×8×8 k-mesh, spin-polarised, 7 steps): 28 s on 4 vCPUs (Intel Xeon).", "r²SCAN relaxation, 3 runs (12 atoms, spin-polarised): from 11 s (256 k-points, 8 steps) to 34 s (256 k-points, 7 steps) on 16 vCPUs, summing to 62 s.", "r²SCAN single point, 9 runs: from 4 s (6 atoms, 9×9×9 k-mesh, light settings) to 56 s (12 atoms, 432 k-points, spin-polarised, light settings) on 4 vCPUs, summing to 3.7 min.", "r²SCAN single point, 5 runs (12 atoms, spin-polarised): from 8 s (432 k-points, light settings) to 30 s (784 k-points) on 16 vCPUs, summing to 1.7 min.", "r²SCAN single point with band energies (6 atoms, 11×11×11 k-mesh, bands at 108 k-points, spin-polarised): 47 s on 4 vCPUs (Intel Xeon).", "r²SCAN single point with density of states (6 atoms, 6×6×6 k-mesh, 12×12×12 k-mesh for the density of states, spin-polarised): 12 s on 4 vCPUs (AMD EPYC).", "r²SCAN+SOC single point with density of states (6 atoms, 6×6×6 k-mesh, 12×12×12 k-mesh for the density of states): 12 s on 16 vCPUs (AMD EPYC).", "Together these used 70 vCPU-minutes."]}}